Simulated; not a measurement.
{"formula": "CeNpS4", "space_group": "P4/mmm", "property": "electric field gradients and quadrupole couplings", "method": {"name": "r²SCAN", "program": "dft", "known_error": "In our tests on 74 crystals, none a known magnet or with a U, 83 quadrupole couplings lay typically 10% from the measured ones, but small ones can be far off, and in four salts with nearly degenerate d orbitals Fe's Mössbauer splittings were mostly 1.6 to 3 times too large."}, "notes": ["The gradients are for atoms at rest. Vzz is the tensor's principal value of largest size. A coupling is the size of eQVzz/h, for the isotope's tabulated quadrupole moment Q (Stone, IAEA, INDC(NDS)-0833, 2021).", "Spin–orbit coupling is left out, which can move the gradients at and beside Ce and Np. In our tests it moved some heavy elements' by next to nothing, and Bi's in Bi₂Se₃ by over half.", "The gradients are those of the magnetic state, whose order, uneven filling of the orbitals or slight distortion can give a site a gradient or an asymmetry that the structure's symmetry forbids. Where it makes a site's atoms differ, the largest is given. An NQR line leaves out the hyperfine field of that order, which would split it.", "The remaining notes are on the crystal's structure and ground state.", "r²SCAN leaves the 4f electron of trivalent Ce at the Fermi level, which can make an insulator a metal. A partly filled 4f shell has several states in r²SCAN, and a calculation can end in one that is up to 0.1 eV per atom above the lowest.", "A partly filled 5f shell has several states in r²SCAN, and a calculation can end in one that is up to 0.1 eV per atom above the lowest, with another gap and another ranking of the magnetic orders.", "The ground state's moments on neptunium are the spins alone, without the orbital moments that spin–orbit coupling brings. The real moments on neptunium, and their order, may be quite different, or they may vanish.", "r²SCAN puts the filled 5f levels of neptunium too high and the empty ones too low, so the real gap may be much wider than r²SCAN's.", "With spin–orbit coupling a gap in r²SCAN is usually too narrow, so it needn't be nearer the real one than the gap without.", "r²SCAN can choose the wrong magnetic order, or give one to a crystal that really has none."], "caution": "The crystal's structure or ground state is in some doubt; see the notes after the results.", "values": {"sites": {"Ce": {"Vzz_1e21_V_per_m2": null}, "Np": {"Vzz_1e21_V_per_m2": null}, "S": {"Vzz_1e21_V_per_m2": 0.124, "asymmetry": 0.58, "Vzz_axis": "at right angles to c", "isotope": "33S", "quadrupole_coupling_size_MHz": 0.208, "highest_NQR_line_MHz": 0.11}}}, "structure": {"cell": {"a": 4.613, "c": 6.532}, "sites": [["Ce", "1a", 0, 0, 0], ["Np", "1d", 0.5, 0.5, 0.5], ["S", "4i", 0, 0.5, 0.2538]], "relaxed_in": "r²SCAN", "starting_structure": "a calculated one from the Alexandria database"}, "ground_state": {"method": "r²SCAN", "program": "dft", "energy_above_hull_meV_per_atom": 49, "magnetic_order": "antiferromagnetic", "kind_of_order_is_decided_in_this_method": false}, "notes_on_the_results": {"notes": ["In 10²¹ V/m², Vzz comes out as −1.37 (asymmetry 0.00) at Ce and +1.61 (asymmetry 0.00) at Np. That isn't given as a value, since the f shell may be partly filled, and this calculation can't be relied on for which of its orbitals are filled.", "By Löwdin's projections, S's p orbital along the axis of Vzz holds 1.51 electrons, and the two across it 1.51 each on average. These counts move charge from anions to cations, so they compare only between sites with like neighbours, and to about 0.03 electron. In our tests an imbalance of under 0.2 electron followed the gradient poorly.", "The remaining notes are on the crystal's structure and ground state.", "The magnetic order is undecided, since the lowest states are too close to rank with confidence.", "The gap depends on the order: in r²SCAN and on the same k-points, another state, with a net moment of 3.0 μB per formula unit, has a gap that is 0.09 eV narrower.", "Its Ce comes out tetravalent, with no moment, which is doubtful in a compound without N, O, F or Cl: in our tests Ce was trivalent in all 30 such compounds that had a gap and a measured structure, though most of their formulas ask for that. So the real crystal, if it exists, may have moments on Ce, and then a narrower gap or none, whatever the method's usual error."]}, "run_times": {"this_property": ["r²SCAN single point with electric field gradients (12 atoms, 128 k-points, spin-polarised): 55 s on 4 vCPUs (Intel Xeon).", "r²SCAN single point (12 atoms, 128 k-points, spin-polarised): 41 s on 4 vCPUs (Intel Xeon).", "Together these used 6.4 vCPU-minutes."]}}